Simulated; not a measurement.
{"formula": "Ga2O3", "crystal": "α-Ga2O3", "space_group": "R-3c", "property": "how much a point defect lowers the lattice thermal conductivity", "of": {"defect": "Mg on Ga's site", "site": "12c (0, 0, 0.1448)", "charge": -1, "unpaired_electrons": 0, "guest's_distance_from_that_site_in_r²SCAN_Å": 0.01, "masses_amu": {"Mg": 24.3, "Ga": 69.7}, "1e20_per_cm3_as_percent_of_the_atoms": 0.097}, "series": ["Defects on Ga's site in α-Ga2O3, at a charge of −1, as scatterers of heat", "Mg on Ga's site in α-Ga2O3, at each charge, as a scatterer of heat", "Mg on Ga's site in different crystals, at a charge of −1, as a scatterer of heat"], "method": {"programs": "VASP 6.6.1 for the forces, phono3py 4.13 for three-phonon scattering and the Boltzmann equation, FourPhonon 1.3 for four-phonon scattering, and our own scripts for the sum over the three lowest branches, isotope scattering (by Tamura's formula), relaxations, force constants and T-matrix", "steps": ["The defect's spin and starting structure were taken from a separate search of ours in VASP, among several structures. By that search's energies in r²SCAN, set against HSE06's band edges, this is its stable charge for Fermi levels from 1.02 to 4.64 eV above the valence-band top, in a gap of 4.64 eV.", "It was relaxed in r²SCAN in supercells of 80 and 160 sites, and from r²SCAN's structure in HSE06 and in PBEsol in 80, each at that method's own lattice constants, in a uniform background charge. Its distances and stretching constants are given for the large supercell in r²SCAN, and for the small one in the other two.", "In each of those, force constants were calculated for the guest and its first neighbours, and for any far-moved or spin-bearing atoms and their neighbours, by moves of ±0.02 Å, with symmetry used for equivalent atoms. In r²SCAN's small supercell that was done for the nearest 11 atoms, out to about the second neighbours, and every method takes the outer ones' part from there. HSE06 and PBEsol take the change from the small supercell to the large one from r²SCAN. Further out, to about 8 Å, the change in the force constants comes from the defect's strain and the pure crystal's third-order constants.", "Each phonon's rate of scattering is the T-matrix's, which holds to all orders for one defect in an endless crystal (after Mingo and others, 2010). It's averaged over the defect's orientations, multiplied by the concentration, and added to the phonon's other rates. A rate that is given for a frequency is a weighted mean over the phonons within about 12% of it, each scaled to it as the fourth power (or within about 20% and as the square, for the pure crystal's). So near a sharp resonance it can be far from the rate at that very frequency. Mass and bonds interfere, so their separate parts don't add up to the whole. A resonance here is a frequency at which one scattering channel's phase shift rises through an odd multiple of π/2, where that channel scatters as strongly as it can. It may be sharp or very broad, and is counted only if the shift goes on by at least 0.1π before it falls back. The shifts are found with the crystal's spectrum smoothed over about 0.2% of its highest frequency, so a resonance that needs a sharper feature of that spectrum, such as a flat band's edge, isn't counted. In 200 tests on coarser grids of frequencies and wavevectors, 96% gave the same result within 3%. In the others the lowest resonance moved by up to 60%, or was found on only one grid.", "The pure crystal was relaxed in each method, at 0 K and with no thermal expansion. HSE06's was relaxed in r²SCAN with the hybrid's change in the forces and stress added, as found in a supercell of 80 atoms.", "Its harmonic force constants come from moving each atom by ±0.02 Å, in r²SCAN in a supercell of 160 atoms. HSE06's and PBEsol's are those, plus the method's own difference from r²SCAN in 80 atoms. Each supercell has one k-point, away from Γ, and a cutoff of 420 eV. The dipoles' long-range part has VASP's Born charges in PBEsol, and the electronic permittivity in r²SCAN from our DFT code. It's multiplied by 1.05 in HSE06 and 0.90 in PBEsol, as fitted to their distant force constants.", "Its third- and fourth-order constants were fitted to the forces in small, randomly shaken supercells, in r²SCAN and in PBEsol. HSE06 has no fit of its own. It takes r²SCAN's, with the third order multiplied by 0.96, the ratio of the two methods' cubic forces in one shaken supercell.", "The conductivity is the lattice's alone, with three-phonon, four-phonon and natural isotope scattering, and is a mean over directions unless one is named. Relaxation times were summed over a mesh of 2,535 wavevectors, except in the three lowest branches, which our own script summed over 6,000 distinct ones that crowd towards Γ. There the three- and four-phonon rates are interpolated, with the three-phonon ones near Γ calculated on meshes two and four times as fine. For longer waves than were calculated, both are taken to fall as the square of the frequency. What the full solution of the Boltzmann equation adds to the relaxation times' result was taken from a mesh of 441 wavevectors, and the tunnelling between branches was added."], "known_error": "This method missed our pass mark against measurements at 300 K. For 11 impurities that give few free carriers, r²SCAN's added thermal resistivity is typically off by a factor of 1.6, either way, where the mark was 1.5. The worst three are off by 2.5 to 3, and the conductivity itself typically by 22%. Of 21 pairs of their samples that differ clearly, 15 are in the right order. A twelfth impurity gave no result. No oxide is in that check. It's much worse for dopants that give free carriers. For five in Si, 3C-SiC and GaN, the measured added resistivity is typically four times r²SCAN's, and can be far more, probably because the carriers' own scattering is left out. So these values aren't those of a crystal with that many free carriers. The change in the force constants is cut off beyond the nearest atoms, in every method alike. Against r²SCAN's own forces for a frozen sound wave, on ten dopants, that put the bonds' part of the scattering off by about 10% in the middle of the acoustic band, and by a typical factor of 1.5 (2.7 at worst) at the lowest frequencies tested, either way. Against published calculations of 12 defects, r²SCAN's added resistivity is within 40% for nine. For three shallow dopants it's about two to four times smaller than theirs, which we haven't explained."}, "results": {"r²SCAN": {"mean_conductivity_at_300_K_without_free_carriers_W_per_m_K": {"pure": 16.2, "1e17 per cm³": 16.2, "1e18 per cm³": 16.2, "1e19 per cm³": 16.1, "1e20 per cm³": 15.7, "1e21 per cm³": 13.1}, "defects_per_cm3_that_lower_it_by": {"a tenth": 3.9e+20, "half": "over 1e21"}, "with_1e20_defects_per_cm3": {"fall_at_300_K_percent": 3.2, "added_thermal_resistivity_at_300_K_m_K_per_kW": 2.0, "conductivity_at_300_K_with_part_of_the_scattering_W_per_m_K": {"the change of mass alone": 15.8, "the change of the bonds alone": 16.0}, "other_conductivities_W_per_m_K": {"across c, at 300 K": {"pure": 16.4, "with_defects": 15.9}, "along c, at 300 K": {"pure": 15.7, "with_defects": 15.2}, "at 200 K": {"pure": 28.0, "with_defects": 26.5}, "at 400 K": {"pure": 11.6, "with_defects": 11.3}, "at 600 K": {"pure": 7.45, "with_defects": 7.36}, "with boundaries that limit free paths to 20 nm, at 300 K": {"pure": 5.98, "with_defects": 5.73}, "with boundaries that limit free paths to 100 nm, at 300 K": {"pure": 9.24, "with_defects": 8.84}, "with boundaries that limit free paths to 1000 nm, at 300 K": {"pure": 13.1, "with_defects": 12.6}}, "below_which_half_of_the_heat_is_carried_by_relaxation_times_at_300_K": {"frequency_THz": {"pure": 2.6}, "free_path_nm": {"pure": 65}}, "mean_scattering_rates_of_phonons_at_300_K_per_ns": {"1.5 THz": {"by_the_defects": 0.11, "by_their_mass_alone": 0.096, "by_their_bonds_alone": 0.043, "in_the_pure_crystal": 40}, "2 THz": {"by_the_defects": 0.33, "by_their_mass_alone": 0.31, "by_their_bonds_alone": 0.18, "in_the_pure_crystal": 70}, "3 THz": {"by_the_defects": 2.2, "by_their_mass_alone": 1.7, "by_their_bonds_alone": 1.5, "in_the_pure_crystal": 180}, "4 THz": {"by_the_defects": 16, "by_their_mass_alone": 8.4, "by_their_bonds_alone": 8.9, "in_the_pure_crystal": 370}, "6 THz": {"by_the_defects": 57, "by_their_mass_alone": 37, "by_their_bonds_alone": 10, "in_the_pure_crystal": 420}, "8 THz": {"by_the_defects": 66, "by_their_mass_alone": 48, "by_their_bonds_alone": 32, "in_the_pure_crystal": 850}}}, "lowest_resonance": {"frequency_THz": 4.9}, "the_guest's_neighbours": [{"to": "3 O", "distance_Å": 2.0, "stretching_constant_eV_per_Å2": 4.7}, {"to": "3 O", "distance_Å": 2.12, "stretching_constant_eV_per_Å2": 1.3}], "Ga's_neighbours_in_the_pure_crystal": [{"to": "3 O", "distance_Å": 1.93, "stretching_constant_eV_per_Å2": 6.8}, {"to": "3 O", "distance_Å": 2.07, "stretching_constant_eV_per_Å2": 1.5}], "principal_stiffnesses_against_moving_that_atom_alone_eV_per_Å2": {"Mg": [11.3, 13.9, 13.9], "Ga in the pure crystal": [15.2, 19.5, 19.5]}}, "HSE06": {"mean_conductivity_at_300_K_without_free_carriers_W_per_m_K": {"pure": 14.6, "1e17 per cm³": 14.6, "1e18 per cm³": 14.6, "1e19 per cm³": 14.5, "1e20 per cm³": 14.1, "1e21 per cm³": 12.0}, "defects_per_cm3_that_lower_it_by": {"a tenth": 4.3e+20, "half": "over 1e21"}, "with_1e20_defects_per_cm3": {"fall_at_300_K_percent": 2.9, "added_thermal_resistivity_at_300_K_m_K_per_kW": 2.1, "conductivity_at_300_K_with_part_of_the_scattering_W_per_m_K": {"the change of mass alone": 14.2, "the change of the bonds alone": 14.4}, "other_conductivities_W_per_m_K": {"across c, at 300 K": {"pure": 14.7, "with_defects": 14.2}, "along c, at 300 K": {"pure": 14.4, "with_defects": 13.9}, "at 200 K": {"pure": 24.8, "with_defects": 23.6}, "at 400 K": {"pure": 10.4, "with_defects": 10.2}, "at 600 K": {"pure": 6.83, "with_defects": 6.75}, "with boundaries that limit free paths to 20 nm, at 300 K": {"pure": 5.68, "with_defects": 5.47}, "with boundaries that limit free paths to 100 nm, at 300 K": {"pure": 8.57, "with_defects": 8.24}, "with boundaries that limit free paths to 1000 nm, at 300 K": {"pure": 11.9, "with_defects": 11.5}}, "below_which_half_of_the_heat_is_carried_by_relaxation_times_at_300_K": {"frequency_THz": {"pure": 2.6}, "free_path_nm": {"pure": 58}}, "mean_scattering_rates_of_phonons_at_300_K_per_ns": {"1.5 THz": {"by_the_defects": 0.11, "by_their_mass_alone": 0.1, "by_their_bonds_alone": 0.054, "in_the_pure_crystal": 47}, "2 THz": {"by_the_defects": 0.35, "by_their_mass_alone": 0.32, "by_their_bonds_alone": 0.23, "in_the_pure_crystal": 82}, "3 THz": {"by_the_defects": 2.5, "by_their_mass_alone": 1.8, "by_their_bonds_alone": 1.9, "in_the_pure_crystal": 220}, "4 THz": {"by_the_defects": 18, "by_their_mass_alone": 8.7, "by_their_bonds_alone": 10, "in_the_pure_crystal": 420}, "6 THz": {"by_the_defects": 57, "by_their_mass_alone": 36, "by_their_bonds_alone": 11, "in_the_pure_crystal": 470}, "8 THz": {"by_the_defects": 66, "by_their_mass_alone": 46, "by_their_bonds_alone": 35, "in_the_pure_crystal": 980}}}, "lowest_resonance": {"frequency_THz": 4.8}, "the_guest's_neighbours": [{"to": "3 O", "distance_Å": 2.0, "stretching_constant_eV_per_Å2": 4.6}, {"to": "3 O", "distance_Å": 2.12, "stretching_constant_eV_per_Å2": 1.2}], "Ga's_neighbours_in_the_pure_crystal": [{"to": "3 O", "distance_Å": 1.92, "stretching_constant_eV_per_Å2": 6.3}, {"to": "3 O", "distance_Å": 2.08, "stretching_constant_eV_per_Å2": 1.1}], "principal_stiffnesses_against_moving_that_atom_alone_eV_per_Å2": {"Mg": [11.0, 13.8, 13.8], "Ga in the pure crystal": [14.7, 19.1, 19.1]}}, "PBEsol": {"mean_conductivity_at_300_K_without_free_carriers_W_per_m_K": {"pure": 15.1, "1e17 per cm³": 15.1, "1e18 per cm³": 15.1, "1e19 per cm³": 15.0, "1e20 per cm³": 14.6, "1e21 per cm³": 12.3}, "defects_per_cm3_that_lower_it_by": {"a tenth": 3.9e+20, "half": "over 1e21"}, "with_1e20_defects_per_cm3": {"fall_at_300_K_percent": 3.2, "added_thermal_resistivity_at_300_K_m_K_per_kW": 2.2, "conductivity_at_300_K_with_part_of_the_scattering_W_per_m_K": {"the change of mass alone": 14.7, "the change of the bonds alone": 14.9}, "other_conductivities_W_per_m_K": {"across c, at 300 K": {"pure": 15.4, "with_defects": 15.0}, "along c, at 300 K": {"pure": 14.4, "with_defects": 13.9}, "at 200 K": {"pure": 26.0, "with_defects": 24.7}, "at 400 K": {"pure": 10.8, "with_defects": 10.5}, "at 600 K": {"pure": 6.99, "with_defects": 6.9}, "with boundaries that limit free paths to 20 nm, at 300 K": {"pure": 5.72, "with_defects": 5.49}, "with boundaries that limit free paths to 100 nm, at 300 K": {"pure": 8.75, "with_defects": 8.38}, "with boundaries that limit free paths to 1000 nm, at 300 K": {"pure": 12.3, "with_defects": 11.8}}, "below_which_half_of_the_heat_is_carried_by_relaxation_times_at_300_K": {"frequency_THz": {"pure": 2.5}, "free_path_nm": {"pure": 62}}, "mean_scattering_rates_of_phonons_at_300_K_per_ns": {"1.5 THz": {"by_the_defects": 0.13, "by_their_mass_alone": 0.11, "by_their_bonds_alone": 0.059, "in_the_pure_crystal": 43}, "2 THz": {"by_the_defects": 0.39, "by_their_mass_alone": 0.36, "by_their_bonds_alone": 0.24, "in_the_pure_crystal": 75}, "3 THz": {"by_the_defects": 2.7, "by_their_mass_alone": 2.0, "by_their_bonds_alone": 1.8, "in_the_pure_crystal": 200}, "4 THz": {"by_the_defects": 19, "by_their_mass_alone": 9.9, "by_their_bonds_alone": 9.9, "in_the_pure_crystal": 380}, "6 THz": {"by_the_defects": 55, "by_their_mass_alone": 36, "by_their_bonds_alone": 9.9, "in_the_pure_crystal": 420}, "8 THz": {"by_the_defects": 61, "by_their_mass_alone": 42, "by_their_bonds_alone": 37, "in_the_pure_crystal": 940}}}, "lowest_resonance": {"frequency_THz": 4.7}, "the_guest's_neighbours": [{"to": "3 O", "distance_Å": 2.0, "stretching_constant_eV_per_Å2": 4.7}, {"to": "3 O", "distance_Å": 2.12, "stretching_constant_eV_per_Å2": 1.4}], "Ga's_neighbours_in_the_pure_crystal": [{"to": "3 O", "distance_Å": 1.93, "stretching_constant_eV_per_Å2": 6.1}, {"to": "3 O", "distance_Å": 2.08, "stretching_constant_eV_per_Å2": 1.3}], "principal_stiffnesses_against_moving_that_atom_alone_eV_per_Å2": {"Mg": [10.7, 13.3, 13.3], "Ga in the pure crystal": [13.8, 18.0, 18.0]}}}, "agreement": "At 300 K, 1e20 of these defects per cm³ lower the mean conductivity by 3.2% in r²SCAN, 2.9% in HSE06 and 3.2% in PBEsol. So the methods agree closely on the added resistivity, whose largest value is 1.07 times the smallest. Beside that of the Ga that it replaces, the guest's mean stiffness is 28% lower in r²SCAN, 27% lower in HSE06 and 25% lower in PBEsol. In every method the change of mass alone scatters more than that of the bonds. The lowest resonance is at 4.9 THz in r²SCAN, 4.8 THz in HSE06 and 4.7 THz in PBEsol.", "structure": {"host": {"cell_in_Å": {"r²SCAN": {"a": 4.996, "c": 13.465}, "HSE06": {"a": 4.986, "c": 13.454}, "PBEsol": {"a": 5.004, "c": 13.452}}, "sites_in_r²SCAN": [["Ga", "12c", 0.0, 0.0, 0.1448], ["O", "18e", 0.3033, 0.0, 0.25]], "starting_structure": "a measured one from the Crystallography Open Database"}, "the_guest's_place_in_r²SCAN_as_fractions_of_the_cell": [0.0, 0.0, 0.144], "nearby_atoms_in_r²SCAN_in_Å_from_the_guest_with_x_along_a_and_y_in_the_plane_of_a_and_b": [["Mg", 0.0, 0.0, 0.0], ["O", 1.03, 1.48, -0.85], ["O", -1.8, 0.15, -0.85], ["O", 0.77, -1.64, -0.85], ["O", 1.54, 0.0, 1.46], ["O", -0.77, 1.34, 1.46], ["O", -0.77, -1.33, 1.46], ["Ga", 0.0, 0.0, 2.79], ["Ga", -2.47, 1.42, 0.59], ["Ga", 0.0, -2.85, 0.59], ["Ga", 2.47, 1.43, 0.59]]}, "notes": {"on all the methods": ["These values are for this defect alone, spread at random, with no clusters or precipitates. The higher concentrations may be far more than the crystal can dissolve.", "A charged defect comes with free carriers or with other defects that balance its charge, and their own scattering is left out, as is any heat that carriers conduct. For a shallow dopant, the free carriers can scatter more than the dopant does.", "The charge's pull on the ions is included only within the supercell. In 16 tests in r²SCAN, carrying it on to 11 Å by Coulomb's law typically raised the added resistivity by about 10% (from −4 to +21%), so it's probably a little low here, unless other charges screen that pull. The rates at the lowest frequencies typically rose by half, and at most nearly threefold, while some others fell. In 56 more tests it moved the lowest resonance by over 10% in about a tenth, and at most by a factor of two.", "Spin–orbit coupling is left out.", "In r²SCAN, the added resistivity at 1e20 per cm³ changes by 1.1% without the finest mesh of wavevectors, by relaxation times, and by 0.4% if the second neighbours' own force constants come from the strain alone.", "One of the pure crystal's shear moduli can be found from its long waves in two ways, which elasticity requires to agree. As speeds of sound, they differ by 13% in r²SCAN, probably from errors in the supercell's most distant force constants. ", "The pure crystal's own force constants and scattering rates were calculated once beforehand, in 842 core-hours, which the runs below leave out.", "VASP prints its BRMIX warning once in a charged cell's first, rough run, since that starts from neutral atoms' density. That one is harmless."]}, "run_times": ["r²SCAN relaxation in VASP (80 atoms): 536 s on 16 vCPUs (AMD EPYC).", "r²SCAN force constants in VASP, 2 runs (80 atoms): 1,574 to 3,979 s each on 16 vCPUs (AMD EPYC).", "the change in the force constants, and the supercell's stability, 4 runs: 2 s each on 4 vCPUs (AMD EPYC).", "r²SCAN relaxation in VASP (160 atoms): 1,235 s on 32 vCPUs (AMD EPYC).", "r²SCAN force constants in VASP, 3 runs (160 atoms): 1,870 to 3,222 s each on 32 vCPUs (AMD EPYC, Intel Xeon).", "the T-matrix, and the Boltzmann equation in phono3py, 3 runs: 144 to 182 s each on 16 vCPUs (AMD EPYC, Intel Xeon).", "the scattering's phase shifts, for any resonances, 3 runs: 63 to 79 s each on 16 vCPUs (AMD EPYC).", "HSE06 relaxation in VASP (80 atoms): 1,252 s on 32 vCPUs (AMD EPYC).", "HSE06 force constants in VASP, 3 runs (80 atoms): 2,287 to 2,634 s each on 32 vCPUs (AMD EPYC, Intel Xeon).", "PBEsol relaxation in VASP (80 atoms): 224 s on 16 vCPUs (Intel Xeon).", "PBEsol force constants in VASP (80 atoms): 1,178 s on 16 vCPUs (AMD EPYC)."]}